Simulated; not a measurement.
{"material": "R-3 NiTiO₃(0001) on R-3c InF₃(0001)", "family": "junctions of semiconductors and insulators", "design": {"substrate": "InF3", "film": "NiTiO3", "fit": 1}, "method": "One abrupt interface between two stoichiometric slabs in vacuum, at 0 K, with the film strained to the substrate. Indices are on the axes of each space group's standard setting. Each crystal was relaxed beforehand in r²SCAN+rVV10 in VASP. The learned potential PET-MAD ranked its faces and endings, and with D3 chose the arrangement, and but for magnetic metals and some other magnets set the film's thinning and inner displacements and each slab's far face, which DFT holds as they are. r²SCAN+rVV10 in our DFT code (PAW, 480 eV, dipole correction) relaxed up to 6 Å on each side of the interface, and the same atoms of each slab alone, for up to three pairs of endings. The values are those of the pair with the highest work of separation less the cost of its two cuts, which is the potential's less what the bare slabs gain in DFT. Band edges are those of the unstrained bulk crystals in HSE06, plus any spin–orbit shift from r²SCAN in VASP, lined up by the atoms' potentials in each slab's middle, and followed to the interface along any field there.", "check_against_measurements": {"summary": "The valence offsets were compared with published measurements on 103 pairs, whatever face was measured, and the conduction offsets on 40, many of them derived from measured gaps. They were 0.91 and 0.93 eV off (root mean square). Half of the valence offsets were within 0.38 eV, but 19 missed by over 1 eV, and the worst by 3.9 eV. Sorted afterwards, those with a face that is said to be made neutral by a partly filled plane, or with a warning of a field, did no better than predicting no change, and those with a gap of over 6 eV were about 1.2 eV off. The work and the dipole are unchecked. About a fifth of the library was added after this comparison: most of its magnets, ordered alloys and semimetals, every crystal of over 24 atoms, and those with Pr, Nd or a noble gas.", "properties": {"valence offset": {"bar": "missed, with a mean error in a change of 0.92 eV, against a bar of 0.35 and 1.76 for predicting no change", "least_change_taken_as_resolved": "0.95 eV"}, "conduction offset": {"bar": "missed, with a mean error in a change of 0.70 eV, against a bar of 0.35 and 1.42 for predicting no change", "least_change_taken_as_resolved": "0.95 eV"}}}, "known_limit": "Our DFT code often warns that a k-mesh, which is shifted off Γ, lacks the crystal's symmetry. For 107 bulk crystals with that warning, the HSE06 gaps were within 0.1 eV of VASP's. Its effect on the slabs is untested.", "warnings": ["HSE06 can miss a magnet's gap by over 1 eV. It makes those of iron(III)'s and chromium(III)'s oxides too wide, and those of manganese(II)'s compounds too narrow.", "Nothing tests how far the two crystals would react in time, or whether this interface could be grown. Other faces, endings or oxygen contents can give very different values."], "caution": "Some of these results are doubtful; see the notes after them.", "substrate": {"formula": "InF3", "space_group": "R-3c", "lattice_lengths_A": [5.083, 5.083, 14.821], "face": "(0001)", "cells_in_the_ending": 2, "outer_planes_before_relaxing": "In, F₆ at 1.2 Å, In₂ at 2.5 Å", "on_the_relaxed_bare_face": "each element's outermost atom lies at a depth of 0.0 Å for F and 0.8 Å for In", "hse06_gap_eV": 6.44, "r2scan_rvv10_gap_without_spin_orbit_coupling_eV": 5.04, "spin_orbit_coupling_included": true, "bare_ionisation_energy_eV": 11.15, "bare_electron_affinity_eV": 4.71}, "film": {"formula": "NiTiO3", "space_group": "R-3", "lattice_lengths_A": [5.018, 5.018, 13.658], "face": "(0001)", "cells_in_the_ending": 1, "outer_planes_before_relaxing": "Ni, O₃ at 0.9 Å, Ti at 1.7 Å, Ti at 2.4 Å", "on_the_relaxed_bare_face": "each element's outermost atom lies at a depth of 0.0 Å for Ni, 0.4 Å for O and 1.2 Å for Ti", "note": "The lattice lengths are the unstrained crystal's, and the bare levels the strained film's.", "hse06_gap_eV": 4.17, "r2scan_rvv10_gap_without_spin_orbit_coupling_eV": 2.34, "spin_orbit_coupling_included": false, "bare_ionisation_energy_eV": 6.61, "bare_electron_affinity_eV": 2.44}, "fit": "2 cells of NiTiO₃(0001) on 2 of InF₃(0001), with [2-1-10] along [11-20], in 44.7 Å² and 144 atoms; the film is strained by +1.3% and +1.3% in the plane and −0.6% along its normal", "values": {"valence_offset_eV": 3.37, "conduction_offset_eV": 1.1, "work_of_separation_J_per_m2": 1.35, "shortest_distance_across_A": 1.99, "interface_dipole_eV": -1.17, "alignment": "staggered (type II), with the lower conduction edge in InF₃ and the higher valence edge in NiTiO₃"}, "standard_errors": {}, "definitions": {"valence_offset_eV": "The film's valence edge less the substrate's.", "conduction_offset_eV": "The film's conduction edge less the substrate's.", "work_of_separation_J_per_m2": "The energy to part the interface into two relaxed slabs, with the film still strained.", "shortest_distance_across_A": "The shortest distance between an atom of the substrate and one of the film.", "interface_dipole_eV": "How far joining raises the film's levels against the substrate's, from where a common vacuum level puts them."}, "search": ["the learned potential PET-MAD, with D3's dispersion, relaxed 32 placings, and has a work of separation of 1.93 J/m² for this one", "InF₃(0001) is made neutral by a partly filled outer plane, and ends, before relaxing and in 2 cells of its face, in In, F₆ at 1.2 Å, In₂ at 2.5 Å", "NiTiO₃ ends, before relaxing and in one cell of its face, in Ni, O₃ at 0.9 Å, Ti at 1.7 Å, Ti at 2.4 Å", "the potential has no spin, and was given Mg in place of Ni"], "other_endings": [], "bonding": "shortest distance across 1.99 Å (Ni–F, the film's atom first); contacts within 1.17 times their covalent radii and 0.7 Å of both atoms' shortest: Ni–F 6.7 per nm² at 1.99–2.03 Å, O–In 6.7 per nm² at 2.12–2.14 Å", "magnetism": ["bulk NiTiO₃ is antiferromagnetic, with 1.6 µB on Ni, which came lowest from 8 collinear starts in VASP's r²SCAN before it was relaxed, by 3 meV for each magnetic atom; longer and non-collinear orders weren't tried, and the real crystal's may differ", "in our DFT code's spheres, which differ from VASP's, its magnetic atoms nearest the interface have 1.6 to 1.7 µB on Ni, against 1.5 µB on Ni at the bare face; inside the slab they have 1.6 µB on Ni", "NiTiO₃'s cells are counted as magnetic ones, and its slab's moments needn't cancel", "with spins started as in the bulk, the joined cell has 0.0 µB, and its parts 0.0"], "moments_of_the_structures_atoms_bohr_magnetons": [0.0, -0.0, -0.0, 0.0, 0.0, 0.0, 0.0, -0.0, 0.0, -0.0, -0.0, -0.0, 0.0, -0.0, -0.0, 0.0, -0.0, 0.0, -0.0, -0.0, -0.0, -0.0, -0.0, -0.0, -0.0, -0.0, 0.0, 0.0, -0.0, -0.0, -0.0, 0.0, 0.0, 0.0, 0.0, 0.0, 0.0, 0.0, 0.0, 0.0, 0.0, 0.0, 0.0, 0.0, 0.0, 0.0, 0.0, 0.0, 0.0, 0.0, 0.0, 0.0, 0.0, 0.0, 0.0, 0.0, 0.0, 0.03, 0.03, 0.02, 0.02, 0.01, 0.02, -0.0, 1.56, 0.08, 0.08, 0.07, 0.01, -0.04, -0.07, -0.07, -0.07, -1.63, -1.64, -0.07, -0.07, -0.07, -0.04, 0.04, 0.07, 0.07, 0.07, 1.63, 1.63, 0.07, 0.07, 0.07, 0.04, -0.04, -0.07, -0.07, -0.07, -1.63, -1.62, -0.07, -0.07, -0.07, -0.05, 0.01, 0.03, 0.05, 0.04, 1.64, 1.56, 0.08, 0.08, 0.07, 0.01, -0.04, -0.07, -0.07, -0.07, -1.63, -1.64, -0.07, -0.07, -0.07, -0.04, 0.04, 0.07, 0.07, 0.07, 1.63, 1.63, 0.07, 0.07, 0.07, 0.04, -0.04, -0.07, -0.07, -0.07, -1.63, -1.63, -0.08, -0.08, -0.08, -0.03, 0.01, 0.05, 0.03, 0.04, 1.66], "structure": {"cell_A": [[-2.541, 4.402, 0.0], [-7.624, -4.402, 0.0], [0.0, 0.0, 50.4]], "symbols": "In F F F F F F In In F F F F F F In In F F F F F F In In F F F F F F In In F F F F F F In In F F F F F F In In F F F F F F In In F F F F F F In Ni O O O Ti Ti O O O Ni Ni O O O Ti Ti O O O Ni Ni O O O Ti Ti O O O Ni Ni O O O Ti Ti O O O Ni Ni O O O Ti Ti O O O Ni Ni O O O Ti Ti O O O Ni Ni O O O Ti Ti O O O Ni Ni O O O Ti Ti O O O Ni", "substrate_atoms": 64, "positions_from_the_learned_potential_A": [[-4.9, -2.67, 8.24], [-5.33, 1.79, 7.48], [-2.08, 1.09, 7.34], [-4.35, -0.77, 7.65], [-6.88, -2.54, 7.5], [-7.57, -0.06, 7.24], [-2.8, 3.58, 7.34], [-2.24, -0.78, 8.19], [-8.66, -1.65, 8.09], [-3.27, -0.03, 9.88], [-6.12, 1.4, 9.86], [-3.45, 3.02, 9.74], [-8.6, -0.09, 9.59], [-0.88, 1.47, 9.75], [-5.87, -1.54, 9.78], [-5.06, -0.01, 10.96], [-0.01, 0.02, 11.01], [-1.67, 0.04, 12.21], [-1.74, 2.93, 12.21], [-4.21, 1.43, 12.21], [-6.76, 0.04, 12.21], [-4.28, -1.47, 12.21], [-6.76, -2.97, 12.21], [-2.54, 1.47, 13.45], [-7.62, 1.47, 13.45], [-3.41, 2.9, 14.68], [-3.35, 0.0, 14.68], [-8.49, -2.9, 14.68], [-5.95, -1.5, 14.68], [-8.43, 0.0, 14.68], [-5.95, 1.5, 14.68], [-5.08, 2.93, 15.92], [-7.62, -1.47, 15.92], [-9.3, -1.43, 17.15], [-6.82, -2.93, 17.15], [-1.67, -0.04, 17.15], [-4.21, -1.43, 17.15], [-4.28, 1.47, 17.15], [-6.76, -0.04, 17.15], [-10.17, 0.0, 18.39], [-5.08, 0.0, 18.39], [-0.87, 1.43, 19.62], [-3.35, 2.93, 19.62], [-8.49, 0.04, 19.62], [-5.95, 1.43, 19.62], [-5.89, -1.47, 19.62], [-3.41, 0.04, 19.62], [-2.54, 1.47, 20.8], [-5.08, -2.93, 20.84], [-6.74, -2.85, 22.11], [-6.87, -0.02, 22.12], [-1.79, 2.92, 22.08], [-4.2, 1.43, 22.09], [-1.68, 0.06, 22.08], [-4.15, -1.53, 22.12], [-7.75, -1.5, 23.3], [-4.96, 2.96, 23.25], [-8.24, 0.01, 24.61], [-0.95, 1.54, 24.56], [-5.93, -1.64, 24.55], [-3.3, 0.05, 24.5], [-6.06, 1.56, 24.5], [-3.49, 2.69, 24.62], [-5.11, 0.03, 25.53], [-5.17, -2.89, 43.16], [-5.84, 1.56, 42.87], [-6.15, -1.29, 42.87], [-3.53, -0.13, 42.86], [-5.18, 0.05, 42.06], [-7.72, -1.42, 41.54], [-4.45, 1.46, 40.68], [-6.75, -0.03, 40.69], [-4.32, -1.28, 40.68], [-5.17, -2.88, 39.74], [-5.17, 0.05, 39.18], [-8.38, 0.1, 38.3], [-6.19, 1.59, 38.27], [-6.03, -1.56, 38.26], [-2.64, -1.43, 37.47], [-5.17, -2.89, 36.87], [-7.06, -0.02, 36.04], [-4.16, -1.51, 36.07], [-6.86, -2.76, 36.08], [-5.18, 0.04, 35.16], [-7.71, -1.43, 34.66], [-5.84, -1.37, 33.78], [-3.65, 0.12, 33.74], [-6.03, 1.37, 33.74], [-5.18, -2.9, 32.95], [-5.17, 0.05, 32.34], [-4.51, -1.48, 31.52], [-6.7, -2.98, 31.55], [-6.86, 0.17, 31.55], [-2.63, -1.43, 30.62], [-5.2, -2.91, 30.03], [-5.87, 1.56, 29.19], [-6.16, -1.32, 29.21], [-3.5, -0.16, 29.16], [-5.19, 0.04, 28.44], [-7.74, -1.45, 27.8], [-4.38, 1.42, 26.94], [-6.71, -0.02, 26.96], [-4.34, -1.39, 26.92], [-5.37, -3.07, 25.97], [-2.63, 1.52, 43.16], [-8.38, -2.84, 42.87], [-3.61, 3.11, 42.87], [-8.61, -0.13, 42.86], [-0.09, 0.05, 42.06], [-2.63, -1.42, 41.54], [-6.99, -2.94, 40.68], [-1.67, -0.03, 40.69], [-9.4, -1.28, 40.68], [-2.63, 1.52, 39.74], [-0.09, 0.05, 39.18], [-3.29, 0.1, 38.3], [-1.11, 1.59, 38.27], [-3.49, 2.84, 38.26], [-7.72, -1.43, 37.47], [-2.63, 1.52, 36.87], [-1.97, -0.02, 36.04], [-9.24, -1.51, 36.07], [-4.32, 1.64, 36.08], [-0.1, 0.04, 35.16], [-2.63, -1.43, 34.66], [-3.29, 3.03, 33.78], [-8.73, 0.12, 33.74], [-0.94, 1.37, 33.74], [-2.64, 1.5, 32.95], [-0.09, 0.05, 32.34], [-1.97, 2.92, 31.52], [-4.16, 1.43, 31.55], [-1.78, 0.17, 31.55], [-7.73, -1.44, 30.64], [-2.62, 1.52, 29.99], [-8.39, -2.83, 29.17], [-3.64, 3.06, 29.11], [-8.59, -0.13, 29.16], [-0.08, 0.04, 28.23], [-2.58, -1.4, 27.71], [-7.01, -2.93, 27.02], [-1.74, -0.02, 26.97], [-9.37, -1.29, 27.01], [-2.39, 1.61, 25.87]], "relaxed_positions_A": [[-4.9, -2.67, 8.24], [-5.33, 1.79, 7.48], [-2.08, 1.09, 7.34], [-4.35, -0.77, 7.65], [-6.88, -2.54, 7.5], [-7.57, -0.06, 7.24], [-2.8, 3.58, 7.34], [-2.24, -0.78, 8.19], [-8.66, -1.65, 8.09], [-3.27, -0.03, 9.88], [-6.12, 1.4, 9.86], [-3.45, 3.02, 9.74], [-8.6, -0.09, 9.59], [-0.88, 1.47, 9.75], [-5.87, -1.54, 9.78], [-5.06, -0.01, 10.96], [-0.01, 0.02, 11.01], [-1.67, 0.04, 12.21], [-1.74, 2.93, 12.21], [-4.21, 1.43, 12.21], [-6.76, 0.04, 12.21], [-4.28, -1.47, 12.21], [-6.76, -2.97, 12.21], [-2.54, 1.47, 13.45], [-7.62, 1.47, 13.45], [-3.41, 2.9, 14.68], [-3.35, 0.0, 14.68], [-8.49, -2.9, 14.68], [-5.95, -1.5, 14.68], [-8.43, 0.0, 14.68], [-5.95, 1.5, 14.68], [-5.08, 2.93, 15.92], [-7.62, -1.47, 15.92], [-9.3, -1.43, 17.15], [-6.82, -2.93, 17.15], [-1.67, -0.04, 17.15], [-4.21, -1.43, 17.15], [-4.28, 1.47, 17.15], [-6.76, -0.04, 17.15], [-10.17, 0.0, 18.39], [-5.08, 0.0, 18.39], [-0.87, 1.43, 19.62], [-3.35, 2.93, 19.62], [-8.49, 0.04, 19.62], [-5.95, 1.43, 19.62], [-5.89, -1.47, 19.62], [-3.41, 0.04, 19.62], [-2.54, 1.47, 20.83], [-5.09, -2.93, 20.88], [-6.77, -2.81, 22.1], [-6.92, -0.03, 22.13], [-1.77, 2.92, 22.08], [-4.21, 1.45, 22.07], [-1.67, 0.04, 22.05], [-4.11, -1.52, 22.09], [-7.79, -1.5, 23.38], [-4.94, 2.97, 23.28], [-8.27, 0.05, 24.64], [-1.0, 1.51, 24.6], [-5.95, -1.61, 24.52], [-3.32, 0.06, 24.46], [-6.04, 1.56, 24.48], [-3.43, 2.75, 24.61], [-5.12, 0.02, 25.53], [-5.17, -2.89, 43.06], [-5.83, 1.56, 42.77], [-6.15, -1.29, 42.77], [-3.52, -0.14, 42.76], [-5.17, 0.04, 41.96], [-7.71, -1.42, 41.44], [-4.45, 1.45, 40.58], [-6.75, -0.03, 40.59], [-4.31, -1.29, 40.59], [-5.17, -2.89, 39.64], [-5.17, 0.05, 39.09], [-8.37, 0.09, 38.2], [-6.19, 1.58, 38.17], [-6.02, -1.57, 38.17], [-2.64, -1.44, 37.38], [-5.16, -2.89, 36.77], [-7.05, -0.02, 35.94], [-4.15, -1.51, 35.97], [-6.86, -2.77, 35.98], [-5.17, 0.04, 35.06], [-7.71, -1.43, 34.56], [-5.83, -1.37, 33.68], [-3.65, 0.12, 33.65], [-6.02, 1.37, 33.64], [-5.18, -2.9, 32.85], [-5.16, 0.04, 32.25], [-4.51, -1.49, 31.42], [-6.7, -2.98, 31.45], [-6.86, 0.17, 31.46], [-2.62, -1.44, 30.53], [-5.18, -2.92, 30.06], [-5.89, 1.56, 29.16], [-6.15, -1.36, 29.18], [-3.46, -0.14, 29.13], [-5.18, 0.02, 28.45], [-7.75, -1.48, 27.77], [-4.36, 1.42, 26.92], [-6.71, -0.02, 26.95], [-4.34, -1.39, 26.92], [-5.28, -3.02, 26.04], [-2.63, 1.51, 43.06], [-8.37, -2.84, 42.77], [-3.6, 3.11, 42.77], [-8.61, -0.14, 42.76], [-0.09, 0.04, 41.96], [-2.63, -1.42, 41.44], [-6.99, -2.95, 40.58], [-1.66, -0.03, 40.59], [-9.4, -1.29, 40.59], [-2.63, 1.51, 39.64], [-0.08, 0.05, 39.09], [-3.29, 0.09, 38.2], [-1.11, 1.58, 38.17], [-3.48, 2.84, 38.17], [-7.72, -1.44, 37.38], [-2.62, 1.51, 36.77], [-1.97, -0.02, 35.94], [-9.24, -1.51, 35.97], [-4.32, 1.64, 35.98], [-0.09, 0.04, 35.06], [-2.63, -1.43, 34.56], [-3.29, 3.03, 33.68], [-8.73, 0.12, 33.65], [-0.94, 1.37, 33.64], [-2.64, 1.5, 32.85], [-0.08, 0.04, 32.25], [-1.97, 2.91, 31.42], [-4.15, 1.42, 31.45], [-1.78, 0.17, 31.46], [-7.73, -1.44, 30.54], [-2.62, 1.51, 30.03], [-8.42, -2.84, 29.12], [-3.62, 3.03, 29.08], [-8.56, -0.12, 29.12], [-0.05, 0.04, 28.19], [-2.56, -1.4, 27.72], [-6.96, -2.94, 27.0], [-1.73, -0.0, 26.96], [-9.38, -1.33, 26.99], [-2.47, 1.57, 25.95]], "largest_force_eV_per_A": 0.053}, "notes_on_the_results": {"warnings": ["InF₃'s bare levels, and so the dipole, are those of its partly filled plane, and may be far from a real surface's. So may the line-up, where the crystals hardly bond.", "Alone, the slab of InF₃ has rearranged, moving an atom of In by 2.2 Å. Its bare levels are that slab's, and the work is measured against it.", "The calculated cell of InF₃ differs in shape from its measured one by over 5%, so the fit and the strains may not be the real crystal's."]}, "run_times": ["structure search with the learned potential PET-MAD and D3 (144 atoms): 397 s on 16 vCPUs (Intel Xeon).", "r²SCAN+rVV10 potentials and edges of a bulk crystal in our DFT code, 2 runs (8 to 20 atoms): 10 to 50 s each on 16 vCPUs (AMD EPYC, Intel Xeon).", "HSE06 band edges of a bulk crystal in our DFT code (8 atoms): 8 s on 16 vCPUs (Intel Xeon).", "HSE06 band edges of a bulk crystal in our DFT code (20 atoms): 26 s on 60 vCPUs (Intel Xeon).", "r²SCAN+rVV10 relaxation of a slab in our DFT code, 3 runs (64 to 144 atoms): 74 to 1,296 s each on 16 vCPUs (Intel Xeon).", "r²SCAN+rVV10 single point of a slab in our DFT code, 3 runs (64 to 144 atoms): 49 to 409 s each on 16 vCPUs (Intel Xeon)."]}